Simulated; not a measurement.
{"formula": "CaMnCoP2", "space_group": "I-4m2", "property": "Bader charges", "method": {"name": "r²SCAN, with Bader's analysis of the density", "program": "our DFT code", "known_error": "In our tests on over 100 crystals, our DFT code's and VASP's mean charges of an element differed by 0.01 e in the median, and by about 0.3 e at most, in perchlorates, where our DFT code's match a calculation with all the electrons."}, "notes": ["A Bader charge is not an oxidation state: in a salt it's usually smaller, and in an alloy it also counts how the atoms share the space.", "Our own script averages the atoms' charges, and gives any maximum of the density on a bond between two like atoms of a non-metal or metalloid to those atoms.", "Electrons between the atoms, as in an electride, count as an atom's unless the density has a maximum there.", "The remaining notes are on the crystal's structure and ground state.", "r²SCAN puts the magnetic metals Cr, Fe and Co too low in energy beside many of their compounds, so one that has been made can seem unstable, most of all where that element is among its competing phases.", "r²SCAN can give a metal moments that are too large, or that the real one lacks, and can choose the wrong order."], "values": {"mean_charges_e": {"Ca": 1.45, "Mn": 0.71, "Co": 0.12, "P": -1.14}, "mean_basin_volumes_Å3": {"Ca": 13.5, "Mn": 11.1, "Co": 12.4, "P": 21.9}}, "structure": {"cell": {"a": 3.782, "c": 11.282}, "sites": [["Ca", "2a", 0, 0, 0], ["Mn", "2c", 0, 0.5, 0.25], ["Co", "2d", 0, 0.5, 0.75], ["P", "4e", 0, 0, 0.362]], "relaxed_in": "r²SCAN", "starting_structure": "a calculated one from the Open Quantum Materials Database"}, "ground_state": {"method": "r²SCAN", "program": "our DFT code", "energy_above_hull_meV_per_atom": 99, "magnetic_order": "ferrimagnetic"}, "run_times": {"this_property": ["Our DFT code, r²SCAN single point with Bader charges (5 atoms, 972 k-points, spin-polarised): 78 s on 4 vCPUs (AMD EPYC)."]}}